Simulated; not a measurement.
{"material": "amorphous Ga₀.₈La₀.₂O₁.₅ on GaN", "family": "amorphous insulators on GaN and silicon carbide", "design": {"channel": "GaN", "host": "Ga", "guest": "La", "share": 0.2, "nitrogen": 0}, "what": "one periodic stack of amorphous Ga₀.₈La₀.₂O₁.₅ and GaN(0001), with two interfaces", "formula": "Ga160La10H18N120O84", "method": "Quenched from the melt with the learned potential PET-MAD, and partly relaxed in r²SCAN with the channel's inner planes held. The barriers use this stack's line-up, HSE06 edges for the channel, and dielectric-dependent PBE0 edges for the vibrating glass. The channel is two mirrored halves, whose backs are capped with hydrogen and face each other across a gap.", "check_against_measurements": {"summary": "Barriers for holes were compared with 18 photoemission values from three groups, mostly of simple oxides on GaN. A change of insulator within one group's values was 0.63 eV off, against 1.03 eV for predicting no change, but among the metal oxides alone it was hardly better than predicting no change. Barriers for electrons failed the same check (1.6 eV off, no better than no change), and oxynitrides, the interface's own dipole and the other properties are unchecked.", "properties": {"barrier for holes": {"bar": "missed, with an error in a change of 0.63 eV, where 0.5 was allowed and predicting no change gives 1.03", "least_change_taken_as_resolved": "0.65 eV"}}, "failed": {"barrier for electrons": "an error in a change of 1.63 eV, against a bar of 0.50 and 1.60 for predicting no change"}}, "known_limit": "Against 12 measured cases on GaN and SiC, ten of this method's conduction edges were within about 0.8 eV, as often high as low. MgO's was about 3 eV too low, and that of an oxide of Al and Ti 1.5 eV too high. So a change in the barrier for electrons between insulators was no better than predicting none.", "caveats": ["By our own rule, a cell is partly crystallised if its cations' strongest Bragg peak is over half a perfect crystal's. Glassy ones have 0.15 to 0.4 of it, and some lie between.", "The hybrid's gaps of these glasses can miss those of real films by about 2 eV either way. Silica's is 9.9 eV against a measured 8.9 (Afanas'ev and Stesmans, 2000), and MgO's barriers on GaN are 2.3 eV for holes and 0.1 for electrons, against a measured 1.2 and 2.8 (Supardan and colleagues, 2019)."], "against_photoemission": "This very pair wasn't compared. In the check's Ga₂O₃ on GaN, the insulator's conduction edge over the channel's valence edge is 0.38 eV below one group's measured value, and the barrier for holes is within 0.1 eV of one group's measured value. This design may miss by another amount.", "quench_ps": 13.8, "partly_crystallised": false, "strongest_bragg_peak_of_the_cations": 0.157, "barriers_ev": {"electrons": 0.656, "holes": 1.244}, "r2scan_gap_at_one_k_point_ev": 2.016, "largest_force_left_ev_angstrom": 0.03, "structure_from_learned_potential": {"lattice_angstrom": [[9.567, 5.524, 0.0], [-9.567, 5.524, 0.0], [0.0, 0.0, 48.236]], "sites_fractional": [["Ga", 0.9934, 0.4937, 0.5807], ["Ga", 0.1626, 0.8289, 0.5838], ["Ga", 0.0029, 0.0067, 0.5822], ["Ga", 0.1712, 0.3363, 0.5814], ["Ga", 0.336, 0.6726, 0.5805], ["Ga", 0.328, 0.1671, 0.582], ["Ga", 0.5042, 0.5037, 0.58], ["Ga", 0.6702, 0.8341, 0.5814], ["Ga", 0.4945, 0.9973, 0.5837], ["Ga", 0.6605, 0.3297, 0.5806], ["Ga", 0.8356, 0.6666, 0.5812], ["Ga", 0.8308, 0.1628, 0.5793], ["N", 0.1631, 0.6629, 0.5687], ["N", 0.328, 0.9978, 0.5693], ["N", 0.1668, 0.1694, 0.5677], ["N", 0.3364, 0.5051, 0.568], ["N", 0.5048, 0.8383, 0.5687], ["N", 0.4963, 0.3329, 0.5683], ["N", 0.6703, 0.669, 0.5676], ["N", 0.8346, 0.9992, 0.5676], ["N", 0.6619, 0.1627, 0.5681], ["N", 0.8284, 0.4968, 0.5675], ["N", 0.0019, 0.8375, 0.5696], ["N", 0.0009, 0.331, 0.5685], ["Ga", 0.1662, 0.6666, 0.528], ["Ga", 0.3325, 0.9994, 0.5287], ["Ga", 0.1668, 0.1668, 0.5277], ["Ga", 0.3336, 0.5007, 0.5276], ["Ga", 0.5013, 0.8349, 0.528], ["Ga", 0.4993, 0.3329, 0.5277], ["Ga", 0.6675, 0.6673, 0.5275], ["Ga", 0.8338, 0.9995, 0.5275], ["Ga", 0.6652, 0.1655, 0.5278], ["Ga", 0.8324, 0.4996, 0.5275], ["Ga", 0.001, 0.8344, 0.5285], ["Ga", 0.0007, 0.3332, 0.5277], ["N", 0.0, 0.5, 0.5146], ["N", 0.1667, 0.8333, 0.5146], ["N", 0.0, 0.0, 0.5146], ["N", 0.1667, 0.3333, 0.5146], ["N", 0.3333, 0.6667, 0.5146], ["N", 0.3333, 0.1667, 0.5146], ["N", 0.5, 0.5, 0.5146], ["N", 0.6667, 0.8333, 0.5146], ["N", 0.5, 0.0, 0.5146], ["N", 0.6667, 0.3333, 0.5146], ["N", 0.8333, 0.6667, 0.5146], ["N", 0.8333, 0.1667, 0.5146], ["Ga", 0.0, 0.5, 0.474], ["Ga", 0.1667, 0.8333, 0.474], ["Ga", 0.0, 0.0, 0.474], ["Ga", 0.1667, 0.3333, 0.474], ["Ga", 0.3333, 0.6667, 0.474], ["Ga", 0.3333, 0.1667, 0.474], ["Ga", 0.5, 0.5, 0.474], ["Ga", 0.6667, 0.8333, 0.474], ["Ga", 0.5, 0.0, 0.474], ["Ga", 0.6667, 0.3333, 0.474], ["Ga", 0.8333, 0.6667, 0.474], ["Ga", 0.8333, 0.1667, 0.474], ["N", 0.1667, 0.6667, 0.4607], ["N", 0.3333, 1.0, 0.4607], ["N", 0.1667, 0.1667, 0.4607], ["N", 0.3333, 0.5, 0.4607], ["N", 0.5, 0.8333, 0.4607], ["N", 0.5, 0.3333, 0.4607], ["N", 0.6667, 0.6667, 0.4607], ["N", 0.8333, 1.0, 0.4607], ["N", 0.6667, 0.1667, 0.4607], ["N", 0.8333, 0.5, 0.4607], ["N", 0.0, 0.8333, 0.4607], ["N", 1.0, 0.3333, 0.4607], ["Ga", 0.1667, 0.6667, 0.4201], ["Ga", 0.3333, 1.0, 0.4201], ["Ga", 0.1667, 0.1667, 0.4201], ["Ga", 0.3333, 0.5, 0.4201], ["Ga", 0.5, 0.8333, 0.4201], ["Ga", 0.5, 0.3333, 0.4201], ["Ga", 0.6667, 0.6667, 0.4201], ["Ga", 0.8333, 1.0, 0.4201], ["Ga", 0.6667, 0.1667, 0.4201], ["Ga", 0.8333, 0.5, 0.4201], ["Ga", 0.0, 0.8333, 0.4201], ["Ga", 1.0, 0.3333, 0.4201], ["N", 0.0, 0.5, 0.4069], ["N", 0.1667, 0.8333, 0.4069], ["N", 0.0, 0.0, 0.4069], ["N", 0.1667, 0.3333, 0.4069], ["N", 0.3333, 0.6667, 0.4069], ["N", 0.3333, 0.1667, 0.4069], ["N", 0.5, 0.5, 0.4069], ["N", 0.6667, 0.8333, 0.4069], ["N", 0.5, 0.0, 0.4069], ["N", 0.6667, 0.3333, 0.4069], ["N", 0.8333, 0.6667, 0.4069], ["N", 0.8333, 0.1667, 0.4069], ["Ga", 0.0, 0.5, 0.3663], ["Ga", 0.1667, 0.8333, 0.3663], ["Ga", 0.0, 0.0, 0.3663], ["Ga", 0.1667, 0.3333, 0.3663], ["Ga", 0.3333, 0.6667, 0.3663], ["Ga", 0.3333, 0.1667, 0.3663], ["Ga", 0.5, 0.5, 0.3663], ["Ga", 0.6667, 0.8333, 0.3663], ["Ga", 0.5, 0.0, 0.3663], ["Ga", 0.6667, 0.3333, 0.3663], ["Ga", 0.8333, 0.6667, 0.3663], ["Ga", 0.8333, 0.1667, 0.3663], ["N", 0.1667, 0.6667, 0.353], ["N", 0.3333, 1.0, 0.353], ["N", 0.1667, 0.1667, 0.353], ["N", 0.3333, 0.5, 0.353], ["N", 0.5, 0.8333, 0.353], ["N", 0.5, 0.3333, 0.353], ["N", 0.6667, 0.6667, 0.353], ["N", 0.8333, 1.0, 0.353], ["N", 0.6667, 0.1667, 0.353], ["N", 0.8333, 0.5, 0.353], ["N", 0.0, 0.8333, 0.353], ["N", 1.0, 0.3333, 0.353], ["H", 0.3333, 1.0, 0.3319], ["H", 0.1667, 0.1667, 0.3319], ["H", 0.3333, 0.5, 0.3319], ["H", 0.5, 0.8333, 0.3319], ["H", 0.6667, 0.6667, 0.3319], ["H", 0.6667, 0.1667, 0.3319], ["H", 0.8333, 0.5, 0.3319], ["H", 0.0, 0.8333, 0.3319], ["H", 1.0, 0.3333, 0.3319], ["Ga", 0.0022, 0.5029, 0.0004], ["Ga", 0.1737, 0.8333, 0.0009], ["Ga", 0.0088, 0.9986, 0.9975], ["Ga", 0.168, 0.3362, 0.9993], ["Ga", 0.341, 0.6671, 0.0018], ["Ga", 0.3354, 0.1636, 0.0003], ["Ga", 0.4991, 0.4944, 0.0017], ["Ga", 0.6791, 0.8244, 0.0017], ["Ga", 0.5089, 0.9939, 0.9986], ["Ga", 0.6712, 0.3314, 0.9978], ["Ga", 0.8269, 0.6726, 0.002], ["Ga", 0.8391, 0.1666, 0.9988], ["N", 0.1729, 0.6677, 0.0137], ["N", 0.3411, 0.9985, 0.0129], ["N", 0.1678, 0.1671, 0.0122], ["N", 0.3334, 0.4972, 0.0139], ["N", 0.5108, 0.8292, 0.0135], ["N", 0.5031, 0.3285, 0.0127], ["N", 0.6582, 0.6545, 0.0172], ["N", 0.8417, 0.9992, 0.0121], ["N", 0.6718, 0.1663, 0.0125], ["N", 0.8335, 0.5043, 0.0119], ["N", 0.0054, 0.8329, 0.0126], ["N", 0.0023, 0.336, 0.0131], ["Ga", 0.1673, 0.6667, 0.0541], ["Ga", 0.3352, 0.0002, 0.0536], ["Ga", 0.1664, 0.1667, 0.0532], ["Ga", 0.3333, 0.4994, 0.0542], ["Ga", 0.5016, 0.8332, 0.0539], ["Ga", 0.5011, 0.3327, 0.0535], ["Ga", 0.6652, 0.6652, 0.056], ["Ga", 0.835, 0.0007, 0.0533], ["Ga", 0.6674, 0.1668, 0.053], ["Ga", 0.8326, 0.4999, 0.0533], ["Ga", 0.001, 0.834, 0.0537], ["Ga", 0.0003, 0.3335, 0.0535], ["N", 0.0, 0.5, 0.0671], ["N", 0.1667, 0.8333, 0.0671], ["N", 0.0, 0.0, 0.0671], ["N", 0.1667, 0.3333, 0.0671], ["N", 0.3333, 0.6667, 0.0671], ["N", 0.3333, 0.1667, 0.0671], ["N", 0.5, 0.5, 0.0671], ["N", 0.6667, 0.8333, 0.0671], ["N", 0.5, 0.0, 0.0671], ["N", 0.6667, 0.3333, 0.0671], ["N", 0.8333, 0.6667, 0.0671], ["N", 0.8333, 0.1667, 0.0671], ["Ga", 0.0, 0.5, 0.1077], ["Ga", 0.1667, 0.8333, 0.1077], ["Ga", 0.0, 0.0, 0.1077], ["Ga", 0.1667, 0.3333, 0.1077], ["Ga", 0.3333, 0.6667, 0.1077], ["Ga", 0.3333, 0.1667, 0.1077], ["Ga", 0.5, 0.5, 0.1077], ["Ga", 0.6667, 0.8333, 0.1077], ["Ga", 0.5, 0.0, 0.1077], ["Ga", 0.6667, 0.3333, 0.1077], ["Ga", 0.8333, 0.6667, 0.1077], ["Ga", 0.8333, 0.1667, 0.1077], ["N", 0.1667, 0.6667, 0.121], ["N", 0.3333, 1.0, 0.121], ["N", 0.1667, 0.1667, 0.121], ["N", 0.3333, 0.5, 0.121], ["N", 0.5, 0.8333, 0.121], ["N", 0.5, 0.3333, 0.121], ["N", 0.6667, 0.6667, 0.121], ["N", 0.8333, 1.0, 0.121], ["N", 0.6667, 0.1667, 0.121], ["N", 0.8333, 0.5, 0.121], ["N", 0.0, 0.8333, 0.121], ["N", 1.0, 0.3333, 0.121], ["Ga", 0.1667, 0.6667, 0.1615], ["Ga", 0.3333, 1.0, 0.1615], ["Ga", 0.1667, 0.1667, 0.1615], ["Ga", 0.3333, 0.5, 0.1615], ["Ga", 0.5, 0.8333, 0.1615], ["Ga", 0.5, 0.3333, 0.1615], ["Ga", 0.6667, 0.6667, 0.1615], ["Ga", 0.8333, 1.0, 0.1615], ["Ga", 0.6667, 0.1667, 0.1615], ["Ga", 0.8333, 0.5, 0.1615], ["Ga", 0.0, 0.8333, 0.1615], ["Ga", 1.0, 0.3333, 0.1615], ["N", 0.0, 0.5, 0.1748], ["N", 0.1667, 0.8333, 0.1748], ["N", 0.0, 0.0, 0.1748], ["N", 0.1667, 0.3333, 0.1748], ["N", 0.3333, 0.6667, 0.1748], ["N", 0.3333, 0.1667, 0.1748], ["N", 0.5, 0.5, 0.1748], ["N", 0.6667, 0.8333, 0.1748], ["N", 0.5, 0.0, 0.1748], ["N", 0.6667, 0.3333, 0.1748], ["N", 0.8333, 0.6667, 0.1748], ["N", 0.8333, 0.1667, 0.1748], ["Ga", 0.0, 0.5, 0.2154], ["Ga", 0.1667, 0.8333, 0.2154], ["Ga", 0.0, 0.0, 0.2154], ["Ga", 0.1667, 0.3333, 0.2154], ["Ga", 0.3333, 0.6667, 0.2154], ["Ga", 0.3333, 0.1667, 0.2154], ["Ga", 0.5, 0.5, 0.2154], ["Ga", 0.6667, 0.8333, 0.2154], ["Ga", 0.5, 0.0, 0.2154], ["Ga", 0.6667, 0.3333, 0.2154], ["Ga", 0.8333, 0.6667, 0.2154], ["Ga", 0.8333, 0.1667, 0.2154], ["N", 0.1667, 0.6667, 0.2286], ["N", 0.3333, 1.0, 0.2286], ["N", 0.1667, 0.1667, 0.2286], ["N", 0.3333, 0.5, 0.2286], ["N", 0.5, 0.8333, 0.2286], ["N", 0.5, 0.3333, 0.2286], ["N", 0.6667, 0.6667, 0.2286], ["N", 0.8333, 1.0, 0.2286], ["N", 0.6667, 0.1667, 0.2286], ["N", 0.8333, 0.5, 0.2286], ["N", 0.0, 0.8333, 0.2286], ["N", 1.0, 0.3333, 0.2286], ["H", 0.3333, 1.0, 0.2498], ["H", 0.1667, 0.1667, 0.2498], ["H", 0.3333, 0.5, 0.2498], ["H", 0.5, 0.8333, 0.2498], ["H", 0.6667, 0.6667, 0.2498], ["H", 0.6667, 0.1667, 0.2498], ["H", 0.8333, 0.5, 0.2498], ["H", 0.0, 0.8333, 0.2498], ["H", 1.0, 0.3333, 0.2498], ["La", 0.6735, 0.1264, 0.9334], ["Ga", 0.6192, 0.9553, 0.7617], ["O", 0.299, 0.8688, 0.676], ["La", 0.6163, 0.1056, 0.7006], ["O", 0.0037, 0.4152, 0.7008], ["O", 0.8849, 0.5802, 0.6698], ["Ga", 0.9443, 0.4312, 0.789], ["Ga", 0.7025, 0.8353, 0.6918], ["O", 0.8898, 0.713, 0.9223], ["O", 0.8018, 0.9365, 0.9225], ["O", 0.177, 0.9194, 0.902], ["O", 0.818, 0.8444, 0.7203], ["O", 0.3649, 0.6901, 0.6187], ["La", 0.0282, 0.0943, 0.7089], ["Ga", 0.009, 0.021, 0.846], ["O", 0.6801, 0.3309, 0.9594], ["Ga", 0.2946, 0.788, 0.6427], ["La", 0.2061, 0.6473, 0.865], ["O", 0.5373, 0.969, 0.9627], ["O", 0.4601, 0.2153, 0.8092], ["O", 0.1445, 0.0564, 0.6694], ["Ga", 0.999, 0.7861, 0.8914], ["Ga", 0.3034, 0.0958, 0.7535], ["O", 0.5399, 0.6551, 0.722], ["O", 0.0183, 0.5374, 0.9629], ["O", 0.8294, 0.9989, 0.6731], ["O", 0.9718, 0.6257, 0.8736], ["O", 0.6665, 0.3152, 0.9047], ["O", 0.294, 0.2487, 0.7662], ["O", 0.9145, 0.8591, 0.8692], ["O", 0.7076, 0.0496, 0.8745], ["O", 0.9087, 0.282, 0.9072], ["O", 0.3198, 0.171, 0.6206], ["O", 0.3607, 0.5287, 0.669], ["Ga", 0.1881, 0.6731, 0.9479], ["O", 0.514, 0.4018, 0.875], ["Ga", 0.169, 0.1904, 0.6429], ["O", 0.837, 0.656, 0.6191], ["O", 0.0983, 0.2989, 0.7407], ["O", 0.5233, 0.5078, 0.8069], ["Ga", 0.1079, 0.2387, 0.7754], ["O", 0.0654, 0.5429, 0.7619], ["Ga", 0.3596, 0.5293, 0.6317], ["O", 0.6312, 0.2832, 0.6186], ["La", 0.0359, 0.1871, 0.9291], ["O", 0.4249, 0.5654, 0.9114], ["O", 0.5965, 0.0522, 0.7926], ["La", 0.4915, 0.3255, 0.9316], ["Ga", 0.7171, 0.549, 0.791], ["O", 0.2209, 0.329, 0.8081], ["O", 0.629, 0.5146, 0.7559], ["O", 0.7274, 0.0798, 0.7367], ["O", 0.7314, 0.3585, 0.7187], ["O", 0.773, 0.7657, 0.9734], ["Ga", 0.3607, 0.4152, 0.8844], ["O", 0.5485, 0.8613, 0.6928], ["O", 0.4705, 0.3715, 0.704], ["Ga", 0.6958, 0.6703, 0.6348], ["Ga", 0.8705, 0.902, 0.7831], ["Ga", 0.5927, 0.2122, 0.7841], ["O", 0.1502, 0.6249, 0.912], ["O", 0.5053, 0.1947, 0.7498], ["Ga", 0.8615, 0.2333, 0.8703], ["O", 0.0431, 0.9902, 0.9572], ["O", 0.2593, 0.2754, 0.9086], ["Ga", 0.5897, 0.2898, 0.8693], ["Ga", 0.4248, 0.738, 0.7185], ["O", 0.2947, 0.8723, 0.8322], ["Ga", 0.8543, 0.4342, 0.6905], ["Ga", 0.1645, 0.4684, 0.6778], ["Ga", 0.7945, 0.2939, 0.6327], ["O", 0.7798, 0.5924, 0.8291], ["O", 0.8078, 0.1452, 0.6179], ["Ga", 0.4608, 0.1445, 0.6356], ["O", 0.6535, 0.6708, 0.6711], ["Ga", 0.7793, 0.7465, 0.8425], ["O", 0.221, 0.0316, 0.7204], ["Ga", 0.8883, 0.5108, 0.8428], ["Ga", 0.3504, 0.5117, 0.9473], ["Ga", 0.8742, 0.846, 0.9426], ["Ga", 0.3008, 0.0341, 0.82], ["Ga", 0.4963, 0.5324, 0.6917], ["O", 0.8679, 0.1748, 0.9615], ["O", 0.1154, 0.2786, 0.6712], ["O", 0.4616, 0.1045, 0.8602], ["O", 0.2185, 0.357, 0.6187], ["La", 0.6006, 0.8049, 0.8998], ["O", 0.5232, 0.5379, 0.6184], ["O", 0.4552, 0.1491, 0.6727], ["O", 0.9383, 0.4567, 0.6177], ["O", 0.4186, 0.8469, 0.8839], ["La", 0.8932, 0.4822, 0.9213], ["O", 0.7156, 0.8406, 0.6194], ["Ga", 0.9991, 0.619, 0.6407], ["O", 0.6083, 0.7242, 0.8529], ["O", 0.2625, 0.9704, 0.7823], ["La", 0.2456, 0.7516, 0.7864], ["O", 0.1868, 0.362, 0.9607], ["O", 0.8612, 0.9114, 0.8213], ["O", 0.755, 0.3247, 0.851], ["O", 0.9836, 0.2928, 0.7985], ["O", 0.4935, 0.4968, 0.9632], ["O", 0.3061, 0.4844, 0.855], ["O", 0.7542, 0.3899, 0.7884], ["O", 0.1411, 0.7784, 0.6212], ["Ga", 0.6982, 0.7086, 0.7457], ["La", 0.5486, 0.9521, 0.8378], ["Ga", 0.3642, 0.9829, 0.8887], ["O", 0.196, 0.8349, 0.9614], ["Ga", 0.242, 0.9946, 0.9412], ["O", 0.2573, 0.5825, 0.7131], ["O", 0.3907, 0.7086, 0.8187], ["O", 0.0176, 0.4119, 0.8552], ["O", 0.4468, 0.9784, 0.6215], ["O", 0.01, 0.0512, 0.7671], ["Ga", 0.3841, 0.3278, 0.7987], ["Ga", 0.4553, 0.5942, 0.83], ["Ga", 0.2727, 0.0151, 0.6841], ["O", 0.9969, 0.1739, 0.8561], ["O", 0.0119, 0.0626, 0.6194], ["O", 0.7735, 0.2675, 0.6688], ["O", 0.0233, 0.5774, 0.8151], ["O", 0.4187, 0.0746, 0.9217], ["O", 0.1841, 0.0786, 0.8368], ["O", 0.3368, 0.6605, 0.9622], ["Ga", 0.1013, 0.4605, 0.7332], ["O", 0.6823, 0.8355, 0.7726], ["O", 0.8392, 0.7245, 0.775], ["Ga", 0.584, 0.3727, 0.7305], ["Ga", 0.8411, 0.014, 0.636], ["Ga", 0.0933, 0.3307, 0.8325], ["O", 0.1545, 0.5956, 0.6539], ["O", 0.4313, 0.8318, 0.7509], ["O", 0.3242, 0.156, 0.9622]]}, "structure_after_r2scan": {"lattice_angstrom": [[9.567, 5.524, 0.0], [-9.567, 5.524, 0.0], [0.0, 0.0, 48.236]], "sites_fractional": [["Ga", 0.9907, 0.4936, 0.581], ["Ga", 0.16, 0.8296, 0.5836], ["Ga", 0.0, 0.0069, 0.5823], ["Ga", 0.1686, 0.3361, 0.5812], ["Ga", 0.3328, 0.6726, 0.5807], ["Ga", 0.3252, 0.1667, 0.5821], ["Ga", 0.5013, 0.5032, 0.5803], ["Ga", 0.6675, 0.8336, 0.5815], ["Ga", 0.4921, 0.9975, 0.5841], ["Ga", 0.6576, 0.3297, 0.5806], ["Ga", 0.8328, 0.6666, 0.5812], ["Ga", 0.8278, 0.1627, 0.5796], ["N", 0.1602, 0.6629, 0.5687], ["N", 0.3261, 0.9979, 0.5693], ["N", 0.1643, 0.1692, 0.5677], ["N", 0.3343, 0.5053, 0.568], ["N", 0.5022, 0.8382, 0.5689], ["N", 0.4936, 0.3329, 0.5683], ["N", 0.6676, 0.6686, 0.5677], ["N", 0.8318, 0.9991, 0.5677], ["N", 0.6596, 0.1628, 0.5682], ["N", 0.8261, 0.497, 0.5676], ["N", 0.999, 0.8377, 0.5695], ["N", 0.9983, 0.3309, 0.5686], ["Ga", 0.1657, 0.6665, 0.5281], ["Ga", 0.3323, 0.9995, 0.5287], ["Ga", 0.1665, 0.1668, 0.5277], ["Ga", 0.3335, 0.5008, 0.5277], ["Ga", 0.5011, 0.8351, 0.5282], ["Ga", 0.4989, 0.333, 0.5278], ["Ga", 0.6672, 0.6673, 0.5276], ["Ga", 0.8335, 0.9995, 0.5276], ["Ga", 0.6648, 0.1654, 0.5279], ["Ga", 0.8321, 0.4997, 0.5275], ["Ga", 0.0006, 0.8345, 0.5285], ["Ga", 0.0003, 0.3332, 0.5279], ["N", 0.0, 0.5, 0.5146], ["N", 0.1667, 0.8333, 0.5146], ["N", 0.0, 0.0, 0.5146], ["N", 0.1667, 0.3333, 0.5146], ["N", 0.3333, 0.6667, 0.5146], ["N", 0.3333, 0.1667, 0.5146], ["N", 0.5, 0.5, 0.5146], ["N", 0.6667, 0.8333, 0.5146], ["N", 0.5, 0.0, 0.5146], ["N", 0.6667, 0.3333, 0.5146], ["N", 0.8333, 0.6667, 0.5146], ["N", 0.8333, 0.1667, 0.5146], ["Ga", 0.0, 0.5, 0.474], ["Ga", 0.1667, 0.8333, 0.474], ["Ga", 0.0, 0.0, 0.474], ["Ga", 0.1667, 0.3333, 0.474], ["Ga", 0.3333, 0.6667, 0.474], ["Ga", 0.3333, 0.1667, 0.474], ["Ga", 0.5, 0.5, 0.474], ["Ga", 0.6667, 0.8333, 0.474], ["Ga", 0.5, 0.0, 0.474], ["Ga", 0.6667, 0.3333, 0.474], ["Ga", 0.8333, 0.6667, 0.474], ["Ga", 0.8333, 0.1667, 0.474], ["N", 0.1667, 0.6667, 0.4607], ["N", 0.3333, 1.0, 0.4607], ["N", 0.1667, 0.1667, 0.4607], ["N", 0.3333, 0.5, 0.4607], ["N", 0.5, 0.8333, 0.4607], ["N", 0.5, 0.3333, 0.4607], ["N", 0.6667, 0.6667, 0.4607], ["N", 0.8333, 1.0, 0.4607], ["N", 0.6667, 0.1667, 0.4607], ["N", 0.8333, 0.5, 0.4607], ["N", 0.0, 0.8333, 0.4607], ["N", 1.0, 0.3333, 0.4607], ["Ga", 0.1667, 0.6667, 0.4201], ["Ga", 0.3333, 1.0, 0.4201], ["Ga", 0.1667, 0.1667, 0.4201], ["Ga", 0.3333, 0.5, 0.4201], ["Ga", 0.5, 0.8333, 0.4201], ["Ga", 0.5, 0.3333, 0.4201], ["Ga", 0.6667, 0.6667, 0.4201], ["Ga", 0.8333, 1.0, 0.4201], ["Ga", 0.6667, 0.1667, 0.4201], ["Ga", 0.8333, 0.5, 0.4201], ["Ga", 0.0, 0.8333, 0.4201], ["Ga", 1.0, 0.3333, 0.4201], ["N", 0.0, 0.5, 0.4069], ["N", 0.1667, 0.8333, 0.4069], ["N", 0.0, 0.0, 0.4069], ["N", 0.1667, 0.3333, 0.4069], ["N", 0.3333, 0.6667, 0.4069], ["N", 0.3333, 0.1667, 0.4069], ["N", 0.5, 0.5, 0.4069], ["N", 0.6667, 0.8333, 0.4069], ["N", 0.5, 0.0, 0.4069], ["N", 0.6667, 0.3333, 0.4069], ["N", 0.8333, 0.6667, 0.4069], ["N", 0.8333, 0.1667, 0.4069], ["Ga", 0.0, 0.5, 0.3663], ["Ga", 0.1667, 0.8333, 0.3663], ["Ga", 0.0, 0.0, 0.3663], ["Ga", 0.1667, 0.3333, 0.3663], ["Ga", 0.3333, 0.6667, 0.3663], ["Ga", 0.3333, 0.1667, 0.3663], ["Ga", 0.5, 0.5, 0.3663], ["Ga", 0.6667, 0.8333, 0.3663], ["Ga", 0.5, 0.0, 0.3663], ["Ga", 0.6667, 0.3333, 0.3663], ["Ga", 0.8333, 0.6667, 0.3663], ["Ga", 0.8333, 0.1667, 0.3663], ["N", 0.1667, 0.6667, 0.353], ["N", 0.3333, 1.0, 0.353], ["N", 0.1667, 0.1667, 0.353], ["N", 0.3333, 0.5, 0.353], ["N", 0.5, 0.8333, 0.353], ["N", 0.5, 0.3333, 0.353], ["N", 0.6667, 0.6667, 0.353], ["N", 0.8333, 1.0, 0.353], ["N", 0.6667, 0.1667, 0.353], ["N", 0.8333, 0.5, 0.353], ["N", 0.0, 0.8333, 0.353], ["N", 1.0, 0.3333, 0.353], ["H", 0.3333, 1.0, 0.3319], ["H", 0.1667, 0.1667, 0.3319], ["H", 0.3333, 0.5, 0.3319], ["H", 0.5, 0.8333, 0.3319], ["H", 0.6667, 0.6667, 0.3319], ["H", 0.6667, 0.1667, 0.3319], ["H", 0.8333, 0.5, 0.3319], ["H", 0.0, 0.8333, 0.3319], ["H", 1.0, 0.3333, 0.3319], ["Ga", 0.0019, 0.504, 0.0001], ["Ga", 0.1728, 0.8345, 0.0008], ["Ga", 0.0074, 0.0001, 0.9974], ["Ga", 0.1683, 0.338, 0.9995], ["Ga", 0.3401, 0.6683, 0.0018], ["Ga", 0.3345, 0.1648, 0.0004], ["Ga", 0.499, 0.4959, 0.0018], ["Ga", 0.678, 0.8252, 0.0015], ["Ga", 0.5081, 0.9965, 0.9991], ["Ga", 0.671, 0.3328, 0.9979], ["Ga", 0.8266, 0.6741, 0.0017], ["Ga", 0.8385, 0.1677, 0.999], ["N", 0.1723, 0.669, 0.0137], ["N", 0.3398, 0.9996, 0.0131], ["N", 0.1672, 0.1683, 0.0124], ["N", 0.3337, 0.4991, 0.0142], ["N", 0.5101, 0.8306, 0.0134], ["N", 0.5027, 0.3297, 0.0129], ["N", 0.6588, 0.6562, 0.0172], ["N", 0.8406, 0.9997, 0.0122], ["N", 0.672, 0.1681, 0.0128], ["N", 0.8337, 0.5058, 0.0119], ["N", 0.0048, 0.8345, 0.0126], ["N", 0.0023, 0.3374, 0.0131], ["Ga", 0.1672, 0.6669, 0.054], ["Ga", 0.3349, 0.0003, 0.0536], ["Ga", 0.1662, 0.1669, 0.0532], ["Ga", 0.3332, 0.4996, 0.0542], ["Ga", 0.5017, 0.8333, 0.0538], ["Ga", 0.501, 0.3328, 0.0534], ["Ga", 0.6652, 0.6654, 0.0559], ["Ga", 0.8349, 0.0007, 0.0532], ["Ga", 0.6675, 0.1672, 0.0531], ["Ga", 0.8326, 0.5003, 0.0531], ["Ga", 0.0009, 0.8342, 0.0536], ["Ga", 0.0003, 0.3337, 0.0534], ["N", 0.0, 0.5, 0.0671], ["N", 0.1667, 0.8333, 0.0671], ["N", 0.0, 0.0, 0.0671], ["N", 0.1667, 0.3333, 0.0671], ["N", 0.3333, 0.6667, 0.0671], ["N", 0.3333, 0.1667, 0.0671], ["N", 0.5, 0.5, 0.0671], ["N", 0.6667, 0.8333, 0.0671], ["N", 0.5, 0.0, 0.0671], ["N", 0.6667, 0.3333, 0.0671], ["N", 0.8333, 0.6667, 0.0671], ["N", 0.8333, 0.1667, 0.0671], ["Ga", 0.0, 0.5, 0.1077], ["Ga", 0.1667, 0.8333, 0.1077], ["Ga", 0.0, 0.0, 0.1077], ["Ga", 0.1667, 0.3333, 0.1077], ["Ga", 0.3333, 0.6667, 0.1077], ["Ga", 0.3333, 0.1667, 0.1077], ["Ga", 0.5, 0.5, 0.1077], ["Ga", 0.6667, 0.8333, 0.1077], ["Ga", 0.5, 0.0, 0.1077], ["Ga", 0.6667, 0.3333, 0.1077], ["Ga", 0.8333, 0.6667, 0.1077], ["Ga", 0.8333, 0.1667, 0.1077], ["N", 0.1667, 0.6667, 0.121], ["N", 0.3333, 1.0, 0.121], ["N", 0.1667, 0.1667, 0.121], ["N", 0.3333, 0.5, 0.121], ["N", 0.5, 0.8333, 0.121], ["N", 0.5, 0.3333, 0.121], ["N", 0.6667, 0.6667, 0.121], ["N", 0.8333, 1.0, 0.121], ["N", 0.6667, 0.1667, 0.121], ["N", 0.8333, 0.5, 0.121], ["N", 0.0, 0.8333, 0.121], ["N", 1.0, 0.3333, 0.121], ["Ga", 0.1667, 0.6667, 0.1615], ["Ga", 0.3333, 1.0, 0.1615], ["Ga", 0.1667, 0.1667, 0.1615], ["Ga", 0.3333, 0.5, 0.1615], ["Ga", 0.5, 0.8333, 0.1615], ["Ga", 0.5, 0.3333, 0.1615], ["Ga", 0.6667, 0.6667, 0.1615], ["Ga", 0.8333, 1.0, 0.1615], ["Ga", 0.6667, 0.1667, 0.1615], ["Ga", 0.8333, 0.5, 0.1615], ["Ga", 0.0, 0.8333, 0.1615], ["Ga", 1.0, 0.3333, 0.1615], ["N", 0.0, 0.5, 0.1748], ["N", 0.1667, 0.8333, 0.1748], ["N", 0.0, 0.0, 0.1748], ["N", 0.1667, 0.3333, 0.1748], ["N", 0.3333, 0.6667, 0.1748], ["N", 0.3333, 0.1667, 0.1748], ["N", 0.5, 0.5, 0.1748], ["N", 0.6667, 0.8333, 0.1748], ["N", 0.5, 0.0, 0.1748], ["N", 0.6667, 0.3333, 0.1748], ["N", 0.8333, 0.6667, 0.1748], ["N", 0.8333, 0.1667, 0.1748], ["Ga", 0.0, 0.5, 0.2154], ["Ga", 0.1667, 0.8333, 0.2154], ["Ga", 0.0, 0.0, 0.2154], ["Ga", 0.1667, 0.3333, 0.2154], ["Ga", 0.3333, 0.6667, 0.2154], ["Ga", 0.3333, 0.1667, 0.2154], ["Ga", 0.5, 0.5, 0.2154], ["Ga", 0.6667, 0.8333, 0.2154], ["Ga", 0.5, 0.0, 0.2154], ["Ga", 0.6667, 0.3333, 0.2154], ["Ga", 0.8333, 0.6667, 0.2154], ["Ga", 0.8333, 0.1667, 0.2154], ["N", 0.1667, 0.6667, 0.2286], ["N", 0.3333, 1.0, 0.2286], ["N", 0.1667, 0.1667, 0.2286], ["N", 0.3333, 0.5, 0.2286], ["N", 0.5, 0.8333, 0.2286], ["N", 0.5, 0.3333, 0.2286], ["N", 0.6667, 0.6667, 0.2286], ["N", 0.8333, 1.0, 0.2286], ["N", 0.6667, 0.1667, 0.2286], ["N", 0.8333, 0.5, 0.2286], ["N", 0.0, 0.8333, 0.2286], ["N", 1.0, 0.3333, 0.2286], ["H", 0.3333, 1.0, 0.2498], ["H", 0.1667, 0.1667, 0.2498], ["H", 0.3333, 0.5, 0.2498], ["H", 0.5, 0.8333, 0.2498], ["H", 0.6667, 0.6667, 0.2498], ["H", 0.6667, 0.1667, 0.2498], ["H", 0.8333, 0.5, 0.2498], ["H", 0.0, 0.8333, 0.2498], ["H", 1.0, 0.3333, 0.2498], ["La", 0.6702, 0.1252, 0.9328], ["Ga", 0.6033, 0.9576, 0.7618], ["O", 0.2894, 0.8713, 0.6761], ["La", 0.606, 0.1094, 0.7005], ["O", 0.9909, 0.4189, 0.6999], ["O", 0.874, 0.5853, 0.6695], ["Ga", 0.93, 0.4342, 0.7876], ["Ga", 0.6925, 0.8376, 0.6916], ["O", 0.8866, 0.7183, 0.9216], ["O", 0.7947, 0.9387, 0.9223], ["O", 0.1724, 0.924, 0.9019], ["O", 0.8043, 0.8466, 0.7208], ["O", 0.3564, 0.6894, 0.6189], ["La", 0.0187, 0.0971, 0.7085], ["Ga", 0.005, 0.0275, 0.8445], ["O", 0.6793, 0.3331, 0.9596], ["Ga", 0.2851, 0.7886, 0.643], ["La", 0.2026, 0.6496, 0.8643], ["O", 0.5324, 0.9757, 0.963], ["O", 0.4486, 0.2197, 0.8087], ["O", 0.1361, 0.06, 0.6691], ["Ga", 0.9952, 0.7908, 0.8906], ["Ga", 0.2893, 0.0977, 0.7534], ["O", 0.5245, 0.6557, 0.7221], ["O", 0.0176, 0.5406, 0.9627], ["O", 0.8221, 0.9993, 0.673], ["O", 0.9673, 0.6295, 0.8733], ["O", 0.6661, 0.3159, 0.905], ["O", 0.2792, 0.2492, 0.7669], ["O", 0.9141, 0.8652, 0.8678], ["O", 0.6976, 0.0571, 0.8749], ["O", 0.9079, 0.2866, 0.9069], ["O", 0.3141, 0.1714, 0.6205], ["O", 0.35, 0.5308, 0.6687], ["Ga", 0.1876, 0.6765, 0.9476], ["O", 0.5166, 0.4091, 0.878], ["Ga", 0.1613, 0.1937, 0.6427], ["O", 0.833, 0.6577, 0.6192], ["O", 0.0887, 0.3046, 0.7394], ["O", 0.5125, 0.5092, 0.8073], ["Ga", 0.0975, 0.2442, 0.7739], ["O", 0.0549, 0.547, 0.7612], ["Ga", 0.3552, 0.5306, 0.6316], ["O", 0.6254, 0.2843, 0.6185], ["La", 0.0341, 0.1929, 0.9294], ["O", 0.4282, 0.5762, 0.9122], ["O", 0.5803, 0.0553, 0.7924], ["La", 0.4909, 0.3276, 0.9319], ["Ga", 0.7027, 0.55, 0.7907], ["O", 0.2097, 0.3473, 0.8068], ["O", 0.6115, 0.5139, 0.7559], ["O", 0.7118, 0.0862, 0.7373], ["O", 0.7199, 0.365, 0.7186], ["O", 0.771, 0.7658, 0.9731], ["Ga", 0.3631, 0.4269, 0.885], ["O", 0.5401, 0.8657, 0.6929], ["O", 0.4549, 0.3722, 0.7038], ["Ga", 0.6909, 0.6702, 0.6353], ["Ga", 0.8584, 0.9066, 0.7812], ["Ga", 0.5794, 0.2162, 0.7834], ["O", 0.1476, 0.6286, 0.9118], ["O", 0.4906, 0.1962, 0.7493], ["Ga", 0.8549, 0.2377, 0.8703], ["O", 0.0373, 0.9933, 0.9572], ["O", 0.2588, 0.2894, 0.9095], ["Ga", 0.5872, 0.2946, 0.8698], ["Ga", 0.4121, 0.7411, 0.718], ["O", 0.2823, 0.8782, 0.8328], ["Ga", 0.8412, 0.4383, 0.6901], ["Ga", 0.1529, 0.4703, 0.6771], ["Ga", 0.7884, 0.2943, 0.6327], ["O", 0.7737, 0.5967, 0.8284], ["O", 0.8011, 0.1448, 0.6182], ["Ga", 0.455, 0.146, 0.6356], ["O", 0.6436, 0.672, 0.6713], ["Ga", 0.7786, 0.7547, 0.8407], ["O", 0.209, 0.0353, 0.7201], ["Ga", 0.8821, 0.5167, 0.8422], ["Ga", 0.3494, 0.5143, 0.9471], ["Ga", 0.8688, 0.8494, 0.9421], ["Ga", 0.2912, 0.0394, 0.8195], ["Ga", 0.4839, 0.5348, 0.6917], ["O", 0.8645, 0.1758, 0.9617], ["O", 0.1037, 0.2804, 0.6706], ["O", 0.4556, 0.112, 0.8603], ["O", 0.2141, 0.3585, 0.6187], ["La", 0.5992, 0.8086, 0.8975], ["O", 0.5189, 0.5388, 0.6187], ["O", 0.4456, 0.1528, 0.6727], ["O", 0.9325, 0.4574, 0.6178], ["O", 0.4126, 0.8512, 0.8833], ["La", 0.8913, 0.4875, 0.9212], ["O", 0.7106, 0.8398, 0.6197], ["Ga", 0.9882, 0.6221, 0.6402], ["O", 0.6091, 0.7359, 0.851], ["O", 0.2487, 0.9717, 0.7821], ["La", 0.234, 0.7536, 0.7863], ["O", 0.1853, 0.3656, 0.9612], ["O", 0.8616, 0.9174, 0.8195], ["O", 0.7506, 0.3313, 0.851], ["O", 0.9619, 0.2898, 0.7966], ["O", 0.4906, 0.4968, 0.9636], ["O", 0.3144, 0.5019, 0.8563], ["O", 0.7409, 0.393, 0.7879], ["O", 0.1346, 0.7816, 0.621], ["Ga", 0.6824, 0.7086, 0.7457], ["La", 0.5396, 0.9599, 0.8374], ["Ga", 0.3585, 0.9867, 0.8882], ["O", 0.1936, 0.8372, 0.9615], ["Ga", 0.2415, 0.9967, 0.9411], ["O", 0.2455, 0.586, 0.7122], ["O", 0.3825, 0.7165, 0.819], ["O", 0.0126, 0.4157, 0.8548], ["O", 0.4426, 0.98, 0.6218], ["O", 0.9991, 0.0562, 0.7656], ["Ga", 0.3681, 0.3305, 0.7994], ["Ga", 0.4513, 0.6042, 0.8295], ["Ga", 0.2632, 0.0185, 0.6839], ["O", 0.9806, 0.1735, 0.8539], ["O", 0.0058, 0.0642, 0.6192], ["O", 0.762, 0.2709, 0.6687], ["O", 0.0142, 0.5778, 0.8142], ["O", 0.4156, 0.0767, 0.9215], ["O", 0.1826, 0.0985, 0.8351], ["O", 0.334, 0.6618, 0.9625], ["Ga", 0.0894, 0.4654, 0.7321], ["O", 0.6681, 0.8395, 0.7726], ["O", 0.8225, 0.726, 0.7746], ["Ga", 0.5692, 0.3741, 0.7302], ["Ga", 0.8352, 0.0137, 0.6359], ["Ga", 0.0686, 0.3272, 0.8298], ["O", 0.1434, 0.6003, 0.6541], ["O", 0.4165, 0.8327, 0.7506], ["O", 0.3215, 0.1566, 0.9624]]}, "definitions": "The barrier for holes is the channel's valence edge less the insulator's, and that for electrons is the insulator's conduction edge less the channel's. By our own rule, the glass's valence edge passes over one filled level for every 20 anions, which in oxides usually puts it 0.2 to 0.7 eV under the highest, and with nitrogen can put it further. Its conduction edge passes over up to as many empty levels that are spread over fewer than ten atoms.", "run_times": ["r²SCAN and HSE06 on the channel's crystal (4 atoms): 11 s on 16 vCPUs (Intel Xeon).", "melt, quench and vibrations of the glass with PET-MAD, 6 runs (115 atoms): 2,805 to 3,115 s each on 4 vCPUs (AMD EPYC).", "r²SCAN relaxation of the glass in the DFT code, 6 runs (115 atoms): 160 to 260 s each on 16 vCPUs (AMD EPYC, Intel Xeon).", "levels of the glass in the DFT code, once with HSE06 and twice with dielectric-dependent PBE0, 6 runs (115 atoms): 448 to 508 s each on 16 vCPUs (AMD EPYC).", "melt and quench of the insulator on the channel with PET-MAD, 10 runs (302 atoms): 1,049 to 3,264 s each on 16 vCPUs (AMD EPYC, Intel Xeon).", "r²SCAN relaxation of the stack in the DFT code, 10 runs (392 atoms): 477 to 1,492 s each on 16 vCPUs (AMD EPYC, Intel Xeon)."]}